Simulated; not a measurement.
{"step": "cyclo[CH2CH2CH2CHCH2CH2CHCH]* → cod* + H*", "abbreviations": {"cod": "1,5-cyclooctadiene, C8H12"}, "face": "Ir(211)", "about": "Part of a network of reactions for the thermal atomic layer deposition of Ir on itself. The slab was cut from the crystal at rev-vdW-DF2's lattice (a = 3.859 Å), and is 8.5 Å thick, with its lowest 50% of atoms held. It has (111) terraces three atoms wide, between (100) steps. In rev-vdW-DF2's tests of this slab with Cl, CO and an adatom, a finer k-mesh than the energies' moved an energy of adsorption by up to 0.008 eV (0.4%), a wider cell (where the site was the same) by 0.009 eV (0.5%), and more held layers by 0.02 eV (1.2%), where the percentages are of those energies' mean size.", "method": "Plane-wave PAW DFT in our DFT code. rev-vdW-DF2 made the structures and vibrations, from starts that learned potentials proposed, and r²SCAN+rVV10, optB88-vdW and RPBE are single points on those structures. optB88-vdW is close kin to rev-vdW-DF2, so their agreement shows little, and RPBE has no dispersion, so it binds large fragments too weakly. A star marks what is adsorbed. Each fragment is alone in its cell on a clean face, where a film that grows is crowded and rough. Energies are electronic, with no zero-point energy unless they say so. The slab is Ir72, with its lowest 36 atoms held, in a cell of 1.09 nm² by 25 Å, with a dipole correction. Its k-mesh is 2×2 shifted for structures and 3×3 shifted for energies, which are extrapolated from a Gaussian smearing of 0.2 eV. Each energy had a search for lower electronic states. rev-vdW-DF2's also tested for a magnet, and the other methods have spin only where it found one. Wavenumbers are with the slab held still, so by the reduced mass the stretch of a bond to one of its atoms is too low, by up to about half where that atom is much the lighter. Reactants and products are each at their lowest found, and apart, from runs that aren't among those timed here. Atoms count as bonded within 1.22 times the sum of their covalent radii plus 0.1 Å, and hollows of different stacking aren't told apart.", "search": "The learned potential PET-MAD began 18 scans and 40 guesses with the bonds half made, and refined the lowest, which it also tried at 24 other places. Another learned potential climbed from 32 copies of the lowest tops. DFT tried 2 of the lowest paths, and a lower one may exist. Moves between sites and conformers are taken to be faster than the step. One calculator jumped between all these structures, which is the likely cause of any warning on its trajectory's energy.", "known_errors": ["Against 15 barriers of small molecules on Ru, Rh, Ir and NiAl, derived from measurements (three are those of functionals that match molecular beams, one of them RPBE), the mean absolute error was 0.41 eV (46% of the mean size) in rev-vdW-DF2, 0.50 (55%) in r²SCAN+rVV10, 0.35 (39%) in optB88-vdW and 0.16 (18%) in RPBE. On average rev-vdW-DF2 put the 7 from the gas 0.56 eV (77%) too low, the 5 splittings on the surface 0.29 eV (31%) too low and the 3 recombinations 0.28 eV (22%) too high. In rev-vdW-DF2, 29 differences between them of over 0.2 eV (0.87 on average) were 58% off, and 86% had the right sign. So rev-vdW-DF2 missed our pass mark (0.2 eV and 25%, with differences under 50% off and 85% right in sign). RPBE met it. Trends between faces are barely tested. No measured case had a halogen, a precursor or a large ligand, or was on Mo or a silicide.", "A random 162 steps were searched again on PET-MAD alone, about three times as hard and from another seed. In rev-vdW-DF2 its top was over 0.1 eV lower (about 14% of a typical barrier) in 24, and that much higher in 11. Only 10 of the lower ones were converged saddles that lead to the products, and those were at most 0.5 eV lower.", "As a test of the program alone, VASP made r²SCAN+rVV10 single points on the same structures for 1099 steps of smaller fragments without spin. Its barriers differed from our DFT code's by a mean 0.004 eV (0.6% of their mean size), and by at most 0.03."], "outcome": "The top is a saddle that was converged on DFT's forces, with a negative curvature along its mode. DFT relaxations from its two sides gave the structures before and after it. Those could stop at 0.05 eV/Å, so either may be a shelf and no true minimum.", "top_above_the_reactants_eV": {"rev-vdW-DF2": 0.21, "r²SCAN+rVV10": 0.18, "optB88-vdW": 0.27, "RPBE": 0.24, "range": "0.09 eV, 40% of their mean size (0.09 eV without RPBE)"}, "reaction_energy_eV": {"rev-vdW-DF2": -0.74, "r²SCAN+rVV10": -0.83, "optB88-vdW": -0.7, "RPBE": -0.7, "range": "0.13 eV, 18% of their mean size (0.13 eV without RPBE)", "signs": "agree"}, "rates": {"about": "By transition-state theory, at kT/h over the highest in free energy of the top and the two sides, with no tunnelling, diffusion or count of equivalent paths. Where two fragments meet, a constant is per site, and is to be multiplied by both coverages. The adsorbate's atoms vibrate harmonically on a rigid slab, with imaginary modes and those under 50 cm⁻¹ raised to that, which understates the entropy of what is loosely bound.", "°C": [200, 300, 400], "forward": {"rev-vdW-DF2_zero_point_change_to_the_top_eV": -0.07, "rev-vdW-DF2_prefactor_over_the_top_at_300_°C_per_s": "7.2e+12", "log10_rate_constant_per_s": {"rev-vdW-DF2": [11.3, 11.6, 11.9], "r²SCAN+rVV10": [11.6, 11.8, 12.0], "optB88-vdW": [10.7, 11.1, 11.4], "RPBE": [11.0, 11.3, 11.6], "range": [0.9, 0.7, 0.6], "range_without_RPBE": [0.9, 0.7, 0.6]}}, "backward": {"rev-vdW-DF2_zero_point_change_to_the_top_eV": 0.01, "rev-vdW-DF2_prefactor_over_the_top_at_300_°C_per_s": "7.5e+12", "log10_rate_constant_per_s": {"rev-vdW-DF2": [2.6, 4.4, 5.7], "r²SCAN+rVV10": [2.0, 3.9, 5.3], "optB88-vdW": [2.4, 4.3, 5.6], "RPBE": [2.7, 4.5, 5.8], "range": [0.7, 0.6, 0.5], "range_without_RPBE": [0.6, 0.5, 0.4]}}}, "in_rev-vdW-DF2": {"apart": {"cyclo[CH2CH2CH2CHCH2CH2CHCH]*": "C to 1 Ir (×3); H to 1 Ir", "cod*": "C to 1 Ir (×4)", "H*": "H to 2 Ir"}, "along_the_path": {"before": {"eV_against_the_top_on_the_structures_mesh": -0.01, "parting_C11–H13_Å": 1.28, "bonded": "C to 1 Ir (×4); H to 1 Ir"}, "top": {"eV_against_the_top_on_the_structures_mesh": 0.0, "parting_C11–H13_Å": 1.44, "bonded": "C to 1 Ir (×4); H to 1 Ir"}, "after": {"eV_against_the_top_on_the_structures_mesh": -0.62, "parting_C11–H13_Å": 2.5, "bonded": "C to 1 Ir (×4); H to 2 Ir"}}, "at_the_top": {"bonds_to_the_slab_Å": {"C1–Ir(s)": [2.18], "C3–Ir(s)": [2.17], "C11–Ir(s)": [2.29], "H13–Ir(s)": [1.7], "C14–Ir(s)": [2.15]}, "own_bonds_Å": {"C1–C3": 1.43, "C3–C5": 1.51, "C5–C8": 1.53, "C8–C11": 1.53, "C11–C14": 1.46, "C14–C16": 1.52, "C1–C19": 1.52, "C16–C19": 1.53}, "bader_charge_e": 0.05, "bader_charges_e": {"C1": -0.1, "C3": -0.1, "C5": 0.05, "C8": 0.06, "C11": -0.06, "C14": -0.09, "C16": 0.05, "C19": 0.06}, "work_function_eV": {"clean": 5.53, "with_it": 4.22}, "d_band_centre_of_the_bonded_atoms_when_clean_eV": -1.9, "largest_move_of_a_slab_atom_Å": 0.12, "wavenumbers_cm-1": "573i 58 74 91 175 185 215 250 283 340 353 400 435 499 508 612 654 664 711 780 802 826 836 851 929 958 987 992 1016 1035 1109 1133 1167 1186 1208 1214 1246 1252 1302 1307 1332 1341 1353 1360 1378 1396 1405 1418 1431 1449 1816 2845 2871 2894 2900 2916 2923 2946 2961 2972 2978 2983 2995", "structure_Å": "C1 0.00 0.00 2.22; H2 0.64 -0.89 2.29; C3 0.72 1.20 1.90; H4 1.79 1.04 1.70; C5 0.50 2.61 2.39; H6 0.70 3.31 1.56; H7 1.31 2.80 3.12; C8 -0.81 3.01 3.06; H9 -0.96 2.46 4.01; H10 -0.70 4.07 3.34; C11 -2.11 2.91 2.27; H12 -2.75 3.79 2.40; H13 -1.59 3.38 1.01; C14 -2.90 1.68 2.14; H15 -3.98 1.87 2.20; C16 -2.60 0.30 2.69; H17 -2.97 -0.43 1.95; H18 -3.26 0.17 3.57; C19 -1.20 -0.13 3.14; H20 -1.30 -1.19 3.39; H21 -0.94 0.37 4.09; Ir(s) -0.19 0.43 0.09; Ir(s) -2.37 2.16 0.11"}}, "run_times": ["a search for a fragment's poses with the learned potential PET-MAD (93 atoms): 598 s on 16 vCPUs (AMD EPYC).", "a search for a step's saddles with the learned potential PET-MAD (93 atoms): 879 s on 16 vCPUs (Intel Xeon).", "rev-vdW-DF2 search for a saddle and its ends in our DFT code, with the learned potential PET-MAD choosing the steps (93 atoms): 4,891 s on 16 vCPUs (Intel Xeon).", "rev-vdW-DF2 relaxation of a slab in our DFT code (72 atoms): 37 s on 16 vCPUs (AMD EPYC).", "rev-vdW-DF2 single point on a slab in our DFT code, with a search for lower electronic states, 3 runs (72 to 93 atoms): 23 to 1,647 s each on 16 vCPUs (AMD EPYC, Intel Xeon).", "r²SCAN+rVV10 single point on a slab in our DFT code, with a search for lower electronic states, 2 runs (72 to 93 atoms): 120 to 604 s each on 16 vCPUs (AMD EPYC, Intel Xeon).", "optB88-vdW single point on a slab in our DFT code, with a search for lower electronic states, 2 runs (72 to 93 atoms): 48 to 124 s each on 16 vCPUs (AMD EPYC, Intel Xeon).", "RPBE single point on a slab in our DFT code, with a search for lower electronic states, 2 runs (72 to 93 atoms): 37 to 46 s each on 16 vCPUs (AMD EPYC).", "searches for saddles and their ends with a learned potential, and not DFT (93 atoms): 21 s on one shared H100.", "rev-vdW-DF2 force constants of an adsorbate by finite differences in our DFT code, 4 runs (93 atoms): 540 to 1,986 s each on 16 vCPUs (AMD EPYC, Intel Xeon)."]}